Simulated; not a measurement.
{"formula": "PuSeF", "space_group": "P2_1/m", "property": "magnetic ground state among collinear orders", "method": {"name": "r²SCAN", "program": "dft", "known_error": "On compounds of Ce, Yb and the actinides in our tests, it told rightly whether a magnet has a net moment or is an antiferromagnet in 29 of 41, and gave moments to 30 of 43 that have no magnetic order."}, "notes": ["The moments are spins alone, and a site's is that within a sphere whose radius is about 0.4 of its atom's shortest bond.", "The values with spin–orbit coupling rest on a further run, with no atom moved and the spins started along c. All the others leave it out. A small change in an actinide's spin doesn't show that the coupling matters little.", "A partly filled 5f shell has several states in r²SCAN, and a calculation can end in one that is up to 0.1 eV per atom above the lowest, with another gap and another ranking of the magnetic orders.", "The moments on plutonium are the spins alone, without the orbital moment, which opposes the spin and is usually as large or larger. The real moments on plutonium, and their order, may be quite different, or they may vanish. With five 5f electrons plutonium's real moment is about 1 μB at most, and with six it is zero, so a larger spin here doesn't mean a larger real moment.", "r²SCAN puts the filled 5f levels of plutonium too high and the empty ones too low, so the real gap may be much wider than r²SCAN's."], "caution": "Some of these results are doubtful; see the notes after them.", "structure": {"cell": {"a": 5.74, "b": 4.239, "c": 6.506, "beta": 112.17}, "sites": [["Pu", "2e", 0.161, 0.25, 0.2925], ["Se", "2e", 0.6873, 0.25, 0.3542], ["F", "2e", 0.9106, 0.25, 0.8936]], "relaxed_in": "r²SCAN", "starting_structure": "a calculated one from the Alexandria database"}, "values": {"magnetic_order": "antiferromagnetic", "kind_of_order_is_decided_in_this_method": false, "net_moment_μB_per_formula_unit": 0.0, "site_moments_μB": {"Pu": [4.49, -4.49], "Se": [0.08, -0.08]}, "with_spin_orbit": {"sizes_of_spin_moments_μB": {"Pu": 4.33}}, "without_it_on_the_same_k_points": {"sizes_of_spin_moments_μB": {"Pu": 4.49}}, "list_of_orders": [{"order": "the ground state's order (spins opposed in all of the Pu–Pu pairs at 4.13 Å, none at 4.36 Å, none at 5.74 Å and all at 6.51 Å)", "energy_meV_per_magnetic_atom": -0.4}, {"order": "parallel spins", "energy_meV_per_magnetic_atom": 0}, {"order": "spins opposed in all of the Pu–Pu pairs at 4.13 Å, half at 4.36 Å, all at 5.74 Å and none at 6.51 Å", "energy_meV_per_magnetic_atom": 4.3}, {"order": "spins opposed in none of the Pu–Pu pairs at 4.13 Å, half at 4.36 Å, all at 5.74 Å and all at 6.51 Å", "energy_meV_per_magnetic_atom": 4.8}]}, "ground_state": {"method": "r²SCAN", "program": "dft", "energy_above_hull_meV_per_atom": 41}, "notes_on_the_results": {"notes": ["By their coarse meshes of k-points, the list's energies can be several meV off.", "The magnetic order is undecided, since the lowest states are too close to rank with confidence. One of them has a net moment of 5.0 μB per formula unit, and the values are for another. Spins are opposed in all of the Pu–Pu pairs at 4.13 Å and in none at 4.24 Å. The spins form (001) layers 2.5 to 3.5 Å apart, two up and two down. The pairs that Se bridges at over 140° are Pu–Se–Pu at 5.74 Å (165°), all parallel.", "This is the lowest state found from 12 collinear starts. The list's distances and energies, per Pu, are from rougher runs with fewer k-points, on the structure relaxed from parallel spins. With the full k-points, and relaxed only where that promised a gain, this state lies 0.4 meV per Pu below parallel spins. Relaxing this order promised next to no gain, so its structure is the one to which the parallel start relaxed. The list leaves out further states, from +5.0 up."]}}